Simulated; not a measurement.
{"formula": "C17H15BrO", "space_group": "C2", "property": "band gap under pressure", "method": {"name": "r²SCAN+rVV10, from cells of slightly less and more volume with the shape and atoms relaxed, at 0 K", "program": "dft", "known_error": "In our tests of r²SCAN on nine mostly stiff crystals without moments, the gap's dE/d ln V was on average 1.0 eV from the measured one and its dE/dP 7 meV per GPa, though a soft crystal's error per GPa can be many times that."}, "notes": ["Its molecules, chains or layers are only weakly bound to one another, so the modulus, and any slope per GPa, is rough.", "The remaining notes are on the crystal's structure and ground state.", "In a crystal of molecules, the gap in r²SCAN+rVV10 was typically 35 to 45% narrower than by G₀W₀ in our tests."], "caution": "Some of these results are doubtful; see the notes after them.", "values": {"gap_slope_with_pressure_meV_per_GPa": -36.3, "gap_slope_with_log_volume_eV": 0.42, "least_direct_gap_slope_with_log_volume_eV": 1.3, "hydrostatic_bulk_modulus_GPa": 11.6}, "structure": {"cell": {"a": 18.609, "b": 5.952, "c": 11.969, "beta": 94.5}, "sites": [["C", "4c", 0.0073, 0, 0.1642], ["C", "4c", 0.0546, 0.7824, 0.1721], ["C", "4c", 0.0536, 0.7886, 0.3852], ["C", "4c", 0.0609, 0.1044, 0.2505], ["C", "4c", 0.0931, 0.8766, 0.2858], ["C", "4c", 0.0958, 0.5528, 0.014], ["C", "4c", 0.1, 0.753, 0.0751], ["C", "4c", 0.1351, 0.5224, 0.921], ["C", "4c", 0.146, 0.9216, 0.0415], ["C", "4c", 0.1728, 0.8601, 0.3128], ["C", "4c", 0.1804, 0.6921, 0.8882], ["C", "4c", 0.18, 0.3294, 0.6305], ["C", "4c", 0.1861, 0.8912, 0.9494], ["C", "4c", 0.2094, 0.0319, 0.3733], ["C", "4c", 0.2111, 0.6696, 0.2843], ["C", "4c", 0.2168, 0.518, 0.5979], ["C", "4c", 0.2152, 0.1534, 0.6876], ["H", "4c", 0.0003, 0.0864, 0.0838], ["H", "4c", -0.0049, 0.8015, 0.369], ["H", "4c", 0.0244, 0.6295, 0.1851], ["H", "4c", 0.0457, 0.9751, 0.8045], ["H", "4c", 0.0674, 0.6124, 0.3991], ["H", "4c", 0.0612, 0.4199, 0.0407], ["H", "4c", 0.0698, 0.8851, 0.4605], ["H", "4c", 0.1308, 0.3658, 0.8746], ["H", "4c", 0.1515, 0.0785, 0.0878], ["H", "4c", 0.1802, 0.1792, 0.3975], ["H", "4c", 0.1831, 0.5323, 0.2403], ["H", "4c", 0.1889, 0.6526, 0.5514], ["H", "4c", 0.1854, 0.0062, 0.7105], ["H", "4c", 0.2119, 0.6666, 0.8168], ["H", "4c", 0.2221, 0.0234, 0.9261], ["O", "4c", 0.0776, 0.2956, 0.273], ["Br", "4c", 0.0783, 0.3125, 0.5996]], "relaxed_in": "r²SCAN+rVV10", "starting_structure": "a measured one from the Crystallography Open Database"}, "ground_state": {"method": "r²SCAN+rVV10", "program": "dft", "energy_above_hull_meV_per_atom": 193, "band_gap_eV": 3.84, "magnetic_order": "none"}, "notes_on_the_results": {"notes": ["With 2% less and more volume (steps of 0.02 in ln V), and the shape and atoms relaxed, the pressure changes by +0.25 and −0.21 GPa, which is a bulk modulus of 11.6 GPa. Each 1% of volume changes a by 0.32%, b by 0.42% and c by 0.27%, and the angles too.", "The r²SCAN+rVV10 gap changes by −9 meV when squeezed and by +8 meV when stretched, so dE/d ln V is 0.42 eV and dE/dP is −36.3 meV per GPa.", "The least direct gap changes by −26 meV when squeezed and by +26 meV when stretched, so its dE/d ln V is 1.30 eV and its dE/dP is −112.6 meV per GPa.", "A slope of under 1 eV in the volume is within the method's error, so even its sign is unsure.", "The remaining notes are on the crystal's structure and ground state.", "Its volume ends 5% smaller than in the measured structure from which it began. The calculation leaves out thermal and zero-point expansion."]}, "run_times": {"this_property": ["r²SCAN+rVV10 relaxation in a fixed cell, 9 runs (68 atoms, 80 k-points): from 70 s (2 steps) to 3.3 min (10 steps) on 16 vCPUs (Intel Xeon), summing to 20 min.", "r²SCAN+rVV10 single point with band energies, 3 runs (68 atoms, 16 k-points, bands at 27 k-points): 26 to 36 s each on 16 vCPUs (Intel Xeon), summing to 97 s.", "Together these used 5.7 vCPU-hours."]}}